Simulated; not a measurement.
{"subject": "Segregation of O to the coincidence interface of Ru(0001) with N-terminated TiN(111)", "series": ["Guests at the coincidence interface of Ru(0001) with N-terminated TiN(111), in which the guest changes", "O at the interfaces of Ru (hcp), in which the other material or the faces that meet changes"], "method": "Plane-wave PAW r²SCAN, at a cutoff of 540 eV, with no spin–orbit coupling, zero-point energy or entropy. The periodic cell has 187 sites and one guest for every 1.01 nm² of the interface, 10.8 Å from its images. Its size is fixed, and its second interface, whose atoms are held, is 12.3 Å away across the Ru. The learned potential PET-MAD proposed forms at the interface from 72 starts. r²SCAN relaxed 7 of those forms, mostly the likeliest to be lowest. The perfect crystal, in a cell of 96 sites, was searched likewise. The starts had the guest both on sites and in holes, and an atom that it replaces goes to the perfect crystal. A guest beside a vacancy wasn't tried, and a large one may lie lower there. Nor was it tried on the sites of the TiN or inside that, where it may lie lower. Relaxations ran to 0.015 eV/Å, looser than the program's default, on 4 k-points with a Gaussian smearing of 0.25 eV. Each energy is a single point on 27 k-points, at a smearing of 0.15 eV, with a search for lower electronic states, extrapolated to no smearing. In those the program solves a few k-points and interpolates to the rest, which isn't its default, and the search's trials take a coarser mesh. The other cells' meshes are about as dense. The other methods are such single points on r²SCAN's lowest structures, scaled to their own volume of Ru: PBEsol (510 eV, lengths × 0.9954) and RPBE (510 eV, lengths × 1.0116). Neighbours are an element's atoms up to 1.25 times as far as its nearest. A segregation energy is a form's energy less that of the guest's lowest form in the perfect crystal, so a negative one means that the interface binds it. Whether the guest would dissolve or precipitate isn't tested.", "known_errors": "In our tests on 6 cases at interfaces, twice the area moved the lowest segregation energy by 0.04 eV on average (8% of the mean size, and at most 0.11 eV), and the change in the work of separation by 0.07 eV on average (8% of the mean size, and at most 0.18 eV). Harder searches on other potentials found a form over 0.05 eV lower, in the bulk or at the interface, in none of 20 random cases, and on the faces in 4 of 20. None of those tests had a compound wire or SiO2. ", "lab_check": "Too few measurements could be compared to pass or fail our segregation energies at interfaces. Against the only one, a loosely measured enthalpy at Al's interface with Al₂O₃, r²SCAN bound the guest too weakly, by 57% of the measured size.", "clean_interface": {"method": "r²SCAN", "surface_cells_of_wire_and_partner": [16, 13], "angle_between_their_shortest_lattice_vectors_deg": 13.9, "wire_strain_percent": 0, "partner_principal_strains_percent": [0.3, 0.3], "wire_thickness_A": 12.3, "partner_thickness_A": 8.9, "wire_atoms_in_a_full_layer": 16, "wire_atoms_added_at_the_interface": 0, "wires_outer_layers": [{"atoms": 16, "spacing_from_the_partners_first_layer_A": 1.81}], "pairs_across_the_interface": {"Ru-N": {"shortest_A": 2.0, "within_2.6_A": {"pairs_per_nm2": 23.7, "mean_A": 2.21}}, "Ru-Ti": {"shortest_A": 2.84, "within_3.67_A": {"pairs_per_nm2": 36.5, "mean_A": 3.27}}}, "work_of_separation_J_m2": 2.63, "work_of_parting_one_layer_within_the_wire_J_m2": 5.77, "found_by": "learned potentials' searches over translations and the number of the wire's atoms, with the lowest forms relaxed in r²SCAN. The orientation and termination were chosen, and the interface was kept sharp."}, "in_the_perfect_crystal": [{"form": "interstitial", "r²SCAN": {"nearest_site_of_the_clean_cell_A": 1.49, "guest_to_neighbours_A": {"Ru": [1.87, 1.9, 1.91, 1.91]}, "guest_Voronoi_volume_A3": 9.8, "largest_move_of_the_host_A": 0.38, "guest_Bader_charge_e": -0.98}}, {"form": "in place of Ru", "r²SCAN": {"site_without_the_guest": {"neighbours": "12 Ru at a mean 2.67 Å", "Voronoi_volume_A3": 13.5}, "guest_off_that_site_A": 1.0, "guest_to_neighbours_A": {"Ru": [1.97, 1.97, 1.97]}, "guest_Voronoi_volume_A3": 13.0, "largest_move_of_the_host_A": 0.05, "guest_Bader_charge_e": -0.89, "above_the_lowest_eV": 0.29}}], "at_the_interface": [{"form": "in place of Ru, 1.8 Å from the plane", "such_places_per_nm2": 2.96, "r²SCAN": {"site_without_the_guest": {"neighbours": "2 N at a mean 2.23 Å, 9 Ru at a mean 2.70 Å and 3 Ti at a mean 3.26 Å", "Voronoi_volume_A3": 12.6}, "guest_off_that_site_A": 0.97, "guest_to_neighbours_A": {"Ru": [1.98, 1.98, 1.98]}, "guest_Voronoi_volume_A3": 12.6, "largest_move_of_the_host_A": 0.16, "guest_Bader_charge_e": -0.88, "segregation_energy_eV": -2.0}}, {"form": "in place of Ru, 1.8 Å from the plane (the tightest site)", "such_places_per_nm2": 0.99, "r²SCAN": {"site_without_the_guest": {"neighbours": "3 N at a mean 2.43 Å, 9 Ru at a mean 2.67 Å and 1 Ti at a mean 2.84 Å", "Voronoi_volume_A3": 12.4}, "guest_off_that_site_A": 0.9, "guest_to_neighbours_A": {"Ru": [1.97, 1.97, 1.97]}, "guest_Voronoi_volume_A3": 12.4, "largest_move_of_the_host_A": 0.18, "guest_Bader_charge_e": -0.89, "segregation_energy_eV": -1.63}}, {"form": "in place of Ru, 1.8 Å from the plane", "such_places_per_nm2": 2.96, "r²SCAN": {"site_without_the_guest": {"neighbours": "1 N at a mean 2.03 Å and 9 Ru at a mean 2.67 Å", "Voronoi_volume_A3": 12.9}, "guest_off_that_site_A": 0.89, "guest_to_neighbours_A": {"Ru": [1.97, 1.98, 1.99]}, "guest_Voronoi_volume_A3": 12.6, "largest_move_of_the_host_A": 0.32, "guest_Bader_charge_e": -0.89, "segregation_energy_eV": -1.46}}, {"form": "in place of Ru, 1.8 Å from the plane", "such_places_per_nm2": 2.96, "r²SCAN": {"site_without_the_guest": {"neighbours": "1 N at a mean 2.10 Å and 9 Ru at a mean 2.66 Å", "Voronoi_volume_A3": 12.7}, "guest_off_that_site_A": 0.86, "guest_to_neighbours_A": {"Ru": [1.97, 1.98, 1.98]}, "guest_Voronoi_volume_A3": 12.5, "largest_move_of_the_host_A": 0.16, "guest_Bader_charge_e": -0.89, "segregation_energy_eV": -1.43}}, {"form": "in place of Ru, 1.8 Å from the plane", "such_places_per_nm2": 2.96, "r²SCAN": {"site_without_the_guest": {"neighbours": "2 N at a mean 2.34 Å and 9 Ru at a mean 2.66 Å", "Voronoi_volume_A3": 12.6}, "guest_off_that_site_A": 0.87, "guest_to_neighbours_A": {"Ru": [1.97, 1.98, 1.99]}, "guest_Voronoi_volume_A3": 12.5, "largest_move_of_the_host_A": 0.14, "guest_Bader_charge_e": -0.89, "segregation_energy_eV": -1.32}}, {"form": "interstitial, 1.4 Å from the plane", "such_places_per_nm2": 2.96, "r²SCAN": {"nearest_site_of_the_clean_cell_A": 1.02, "guest_to_neighbours_A": {"Ru": [2.0, 2.04, 2.1, 2.1, 2.26], "N": [2.61, 2.85, 3.17]}, "guest_Voronoi_volume_A3": 10.2, "largest_move_of_the_host_A": 1.04, "guest_Bader_charge_e": -1.01, "segregation_energy_eV": -0.93}}, {"form": "in place of Ru, 1.9 Å from the plane (the roomiest site)", "such_places_per_nm2": 0.99, "r²SCAN": {"site_without_the_guest": {"neighbours": "12 Ru at a mean 2.68 Å and 1 N at a mean 3.62 Å", "Voronoi_volume_A3": 13.6}, "guest_off_that_site_A": 1.06, "guest_to_neighbours_A": {"Ru": [1.99, 1.99, 1.99], "N": [2.65]}, "guest_Voronoi_volume_A3": 13.1, "largest_move_of_the_host_A": 0.09, "guest_Bader_charge_e": -0.9, "segregation_energy_eV": -0.04}}], "lowest_form": {"segregation_energy_eV": {"r²SCAN": -2.0, "PBEsol": -1.93, "RPBE": -2.03}, "agreement": "The methods agree on the sign. In r²SCAN, PBEsol and RPBE the interface binds the guest. They span 0.10 eV, or 5% of the largest."}, "cohesion": {"method": "The cell is parted between its two materials by 13 Å of vacuum, with a dipole correction, and relaxed. The change in the work of separation is the guest's energy on the faces less that in its lowest form at the interface (Rice and Wang's measure), so a positive one strengthens it and a negative one embrittles it. This is ideal brittle parting, with no plasticity, and it matters only as far as the guest gathers there. r²SCAN relaxed 6 forms on the faces, all but one from the potential. The two materials stay joined at the cell's second interface.", "lab_check": "This sort missed its lab check, of the sign of a guest's effect on adhesion. With the guest in the lowest form that counted on either face, r²SCAN (in some cases r²SCAN+rVV10) had the right sign in 12 of 13 cases where it lowers a measured adhesion, and in 6 of 11 where it raises one (3 of 11 before we found values on oxides' faces unsound, and stopped counting them). With the guest kept on the wire's face those were 9 of 13 and 9 of 11. Most of the measurements are loose, and a bare face can be far more reactive than a real one.", "with_the_guest_on_the_face_of_the_wire": {"form": "added, 1.1 Å beyond the outermost plane of the face of Ru", "r²SCAN": {"guest_to_neighbours_A": {"Ru": [1.99, 1.99, 1.99]}, "largest_move_of_the_host_A": 0.12, "guest_Bader_charge_e": -0.92, "change_in_work_function_eV": 0.05, "segregation_energy_eV": -4.28}, "change_in_work_of_separation_eV_per_guest": {"r²SCAN": -2.28, "PBEsol": -2.49, "RPBE": -2.19}, "at_this_coverage": {"r²SCAN": {"J_m2": -0.36, "percent_of_the_clean_work": -13.7}}, "agreement": "The methods agree on the sign. In r²SCAN, PBEsol and RPBE it lowers the work of separation of the interface. They span 0.30 eV, or 12% of the largest."}, "with_the_guest_on_the_face_of_the_other_material": {"form": "added, on an atom of Ti that has come out through the N layer of the face of TiN", "r²SCAN": {"guest_to_neighbours_A": {"Ti": [1.61]}, "largest_move_of_the_host_A": 1.76, "guest_Bader_charge_e": -0.86, "change_in_work_function_eV": 0.8, "segregation_energy_eV": -2.01}, "change_in_work_of_separation_eV_per_guest": {"r²SCAN": -0.01, "PBEsol": 0.4, "RPBE": -0.49}, "at_this_coverage": {"r²SCAN": {"J_m2": 0.0, "percent_of_the_clean_work": -0.1}}, "agreement": "The methods disagree on the sign. In RPBE it lowers the work of this parting, which isn't the easiest. In PBEsol it raises the work of this parting, which isn't the easiest. In r²SCAN the value is within 0.05 eV of zero. They span 0.89 eV, or 182% of the largest."}}, "structure": {"about": "The lowest form at the interface, relaxed in r²SCAN, in Å, from the guest outwards. The interface is normal to z.", "cell": [[10.817, 0.0, 0.0], [-5.409, 9.368, 0.0], [0.0, 0.0, 21.232]], "atoms": "O 0.00 0.00 0.00; Ru -0.02 1.61 -1.14; Ru 1.37 -0.77 -1.19; Ru -1.40 -0.78 -1.17; Ru 2.74 -0.05 0.88; Ru -1.39 -2.36 0.93; Ru 1.39 -2.44 0.92; Ru 1.43 2.39 1.00; Ru -2.83 0.09 0.91; Ru -1.37 2.47 1.00; N -0.09 1.68 2.51; N -0.98 -1.31 2.64; Ru -0.01 -3.11 -1.15; N 1.94 -0.60 2.63; Ru 2.69 1.59 -1.16; Ru -2.71 1.58 -1.18; Ru -0.03 0.02 -3.35; Ti -1.32 0.38 3.57; Ti 1.52 1.13 3.60; Ti 0.71 -1.74 3.67; N -3.05 0.88 2.72; Ru 1.32 -2.32 -3.32; Ru 2.67 0.02 -3.33; Ru -1.38 -2.32 -3.31; Ru 1.32 2.36 -3.31; Ru 2.70 -3.09 -1.23; Ru 4.04 -0.77 -1.23; Ru -1.37 2.36 -3.31; Ru -2.72 -3.09 -1.22; Ru 1.33 3.90 -1.20; Ru -1.35 3.90 -1.19; Ru -2.73 0.02 -3.32; Ru -4.07 -0.76 -1.23; N 1.11 -3.47 2.67; N 2.82 2.35 2.63; Ru -4.05 -2.27 0.82; Ru 0.01 -4.67 0.89; Ru 4.05 2.35 0.91; Ru 4.07 -2.37 0.82; Ru -4.09 2.39 0.86; N 0.30 -0.07 4.95; Ti -0.57 3.30 3.66; Ti -2.18 -2.50 3.73; N -2.22 3.76 2.65; N -3.85 -2.03 2.80; N -1.76 -4.15 2.65; Ti 3.63 -1.00 3.67; N 0.69 4.52 2.76; Ru -2.66 -4.62 0.84; Ru 5.34 0.02 0.81; Ru 2.74 -4.68 0.84; N 4.02 -2.70 2.79; N 4.90 0.18 2.77; Ti -4.27 -0.34 3.68; N -1.76 2.09 4.96; Ru 1.31 -0.75 -5.48; Ti -3.47 2.55 3.72; N -2.59 -0.79 5.01; Ru -0.05 1.59 -5.47; Ru -1.39 -0.76 -5.48; Ru -0.03 -4.66 -3.32; Ru 4.03 2.36 -3.31; Ru 4.03 -2.32 -3.35; Ru -4.08 2.37 -3.32; Ru -5.42 1.59 -1.22; Ru -4.08 3.93 -1.19; N 1.14 2.80 4.97; N -0.52 -2.96 4.99; Ti 2.37 4.03 3.69; N 3.21 0.64 4.98; Ti -0.11 -4.65 3.75; N 2.38 -2.25 5.01; Ti 2.77 -3.92 3.70; Ru 2.66 1.60 -5.49; Ru -0.04 -3.10 -5.50; Ru 2.68 -4.66 -3.32; Ru 5.37 0.02 -3.34; Ru -2.75 1.58 -5.49; Ru 5.40 -3.10 -1.24; Ti -0.10 1.60 6.15; Ti -0.94 -1.29 6.19; N -5.13 3.06 2.60; Ti 1.98 -0.56 6.19; Ru 4.01 -0.75 -5.48; Ru 2.65 -3.09 -5.50; Ru 1.30 3.93 -5.48; Ru -1.41 3.92 -5.48; Ru -2.75 -3.10 -5.49; Ru -4.10 -0.76 -5.48; Ti -3.01 0.89 6.19; N -4.69 1.36 5.01; Ti 1.12 -3.45 6.20; Ti 2.83 2.32 6.19; Ru 5.50 -4.65 0.84; Ti 5.68 -3.18 3.67; N 5.30 -1.52 5.05; N -1.34 0.40 7.37; Ti -2.20 3.78 6.20; Ru -0.06 0.04 -7.59; Ti -3.84 -2.00 6.24; N -3.85 4.24 4.99; Ti -6.36 1.87 3.73; N 1.57 1.12 7.37; N 0.75 -1.76 7.39; Ti -1.75 -4.19 6.20; Ti 0.74 4.49 6.21; Ru 5.38 -4.66 -3.35; Ru 6.73 -2.31 -3.35; Ru -5.45 1.59 -5.49; Ru -4.10 3.93 -5.49; Ru -6.76 3.92 -1.19; Ti 4.06 -2.72 6.23; Ti 4.90 0.16 6.23; N 4.47 -4.40 5.02; Ru 2.66 0.04 -7.60; Ru 1.28 2.37 -7.59; Ru 1.30 -2.31 -7.62; Ru -1.41 2.37 -7.59; N -0.51 3.28 7.37; Ru -2.77 0.01 -7.60; Ru -1.43 -2.32 -7.61; N -2.17 -2.48 7.41; Ru 5.36 -3.10 -5.48; N 3.66 -1.04 7.44; N -3.42 2.56 7.40; N -4.26 -0.33 7.44; Ti -5.09 3.06 6.20; Ti 0.31 -0.10 8.73; N 2.41 4.00 7.40; N -0.09 -4.65 7.42; N 2.82 -3.92 7.42; Ru 3.99 -2.30 -7.63; Ru 4.01 2.37 -7.62; Ru -0.06 -4.65 -7.63; Ru -4.12 2.37 -7.63; N -6.77 3.52 4.99; Ti -1.74 2.10 8.73; Ti -2.59 -0.76 8.77; Ti -0.47 -2.97 8.69; Ti 1.20 2.78 8.73; Ru 2.64 -4.64 -7.61; Ti 2.41 -2.29 8.69; Ru 5.36 0.03 -7.63; Ti 3.22 0.60 8.77; Ru -6.81 3.93 -5.49; N 7.38 -3.68 5.03; N -0.07 1.59 9.59; Ru 1.35 -0.69 -9.65; Ru -0.07 1.59 -9.65; N -0.92 -1.29 9.66; Ru -1.35 -0.80 -9.66; N 1.95 -0.61 9.66; Ru 8.09 -4.66 -3.32; N 5.73 -3.19 7.45; N -6.33 1.84 7.42; Ti -4.68 1.38 8.69; Ru -2.77 1.50 -9.65; N -3.00 0.94 9.66; Ru 2.64 1.69 -9.66; Ru -0.03 -3.10 -9.68; N 2.85 2.31 9.66; Ru 5.33 -4.64 -7.60; Ti -3.83 4.22 8.69; Ru 6.69 -2.32 -7.63; Ti 5.33 -1.53 8.82; N 1.17 -3.47 9.81; Ru 1.19 3.97 -9.65; Ru 4.01 -0.65 -9.70; Ru -1.51 3.90 -9.66; Ru -4.06 -0.82 -9.70; Ru 2.59 -3.07 -9.77; N -2.15 3.77 9.66; Ru -2.78 -3.13 -9.77; N 0.82 4.45 9.66; N -3.77 -2.04 9.81; N -1.72 -4.16 9.81; Ti 4.55 -4.42 8.77; N 4.04 -2.76 9.81; N 4.92 0.21 9.81; Ru -4.16 3.91 -9.68; Ru -5.45 1.61 -9.77; N -5.08 3.04 9.81; Ru 5.24 -3.11 -9.70; Ti -6.74 3.53 8.69; Ru 8.05 -4.65 -7.62; Ti 7.45 -3.68 8.69; Ru -6.85 3.98 -9.68"}, "run_times": ["relaxations with the learned potential PET-MAD, which propose the guest's sites, 4 runs (96 to 187 atoms): 58 to 661 s each on 16 vCPUs (AMD EPYC, Intel Xeon).", "r²SCAN relaxation, 4 runs (96 to 97 atoms): 108 to 380 s each on 8 vCPUs (AMD EPYC).", "r²SCAN single point, with a search for lower electronic states, in the DFT code, 8 runs (96 to 188 atoms): 428 to 1,873 s each on 16 vCPUs (AMD EPYC).", "r²SCAN single point, with a search for lower electronic states, in the DFT code, 2 runs (97 to 188 atoms): 39 to 128 s each on one H100.", "r²SCAN single point, with a search for lower electronic states, in the DFT code, 5 runs (96 to 188 atoms): 32 to 92 s each on one H200.", "PBEsol stresses of the perfect crystal, for its lattice, in the DFT code (2 atoms): 13 s on 16 vCPUs (AMD EPYC).", "PBEsol single point, with a search for lower electronic states, in the DFT code, 2 runs (96 to 97 atoms): 361 to 550 s each on 8 vCPUs (AMD EPYC).", "RPBE stresses of the perfect crystal, for its lattice, in the DFT code (2 atoms): 13 s on 16 vCPUs (AMD EPYC).", "RPBE single point, with a search for lower electronic states, in the DFT code, 2 runs (96 to 97 atoms): 391 to 549 s each on 8 vCPUs (AMD EPYC).", "r²SCAN relaxation, 11 runs (187 to 188 atoms): 303 to 2,102 s each on 16 vCPUs (AMD EPYC, Intel Xeon).", "PBEsol single point, with a search for lower electronic states, in the DFT code, 5 runs (187 to 188 atoms): 33 to 52 s each on one H200.", "RPBE single point, with a search for lower electronic states, in the DFT code, 5 runs (187 to 188 atoms): 31 to 51 s each on one H200.", "r²SCAN relaxation, 7 runs (187 to 188 atoms): 19 to 29 s each on one H200.", "r²SCAN relaxation (187 atoms): 25 s on one H100.", "PBEsol single point, with a search for lower electronic states, in the DFT code (188 atoms): 71 s on one H100.", "RPBE single point, with a search for lower electronic states, in the DFT code (188 atoms): 66 s on one H100."]}